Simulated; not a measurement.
{"formula": "In2Te3", "space_group": "Imm2", "property": "the electronic and static permittivities, Born charges and optical vibrations at Γ", "method": {"name": "the dielectric response, starting from the crystal as relaxed in LDA", "program": "our DFT code", "as_run": ["Our DFT code calculated the response to a field and the vibrations at Γ by perturbation theory in LDA, for the relaxed crystal. The k-mesh may be coarse for the vibrations. It wasn't refined further, since a small error in their forces would change the static permittivity by under 4%."], "in_general": "Perturbation theory gives the electronic permittivity and, except in most magnets, the Born charges. Where it can't take the ground state's functional, another stands in. Harmonic vibrations give the ions' part. Against measurements, r²SCAN's electronic permittivity was typically 5% off (HSE06's 2%), at worst 31% high or 66% low, and the top frequency 3%. Across 120 crystals, r²SCAN's static permittivity was typically 4% off below 20, and 21% above. Our DFT code gives the electrons' response and force constants. A repeat uses VASP. Our own scripts take slopes where runs give only forces or Berry phases, impose symmetry and sum rules, find the modes, and apply Gonze and Lee's formulas.", "caveats": ["In our tests r²SCAN's ε∞ was 7% above measurement in GaAs, but 29% in Cu₂O, whose band edge has d states.", "The real crystal is zinc blende with a third of its In sites empty, at random or in a large superstructure. This is a small ordered model of it, in Imm2."]}, "notes": ["Our DFT code calculated the response to a field and the vibrations at Γ by perturbation theory in LDA, for the relaxed crystal. The k-mesh may be coarse for the vibrations. It wasn't refined further, since a small error in their forces would change the static permittivity by under 4%."], "caution": "Some of these results are doubtful; see the notes after them.", "values": {"electronic_permittivity": null, "static_permittivity": null, "refractive_index": null, "birefringence": null, "lowest_optical_vibration_at_Γ_in_cm⁻¹": null, "highest_vibration_at_Γ_without_the_longitudinal_shift_in_cm⁻¹": null, "highest_vibration_at_Γ_with_the_longitudinal_shift_in_cm⁻¹": null}, "structure": {"cell": {"a": 4.316, "b": 12.88, "c": 6.064}, "sites": [["In", "4d", 0, 0.1605, 0], ["Te", "2a", 0, 0, 0.2918], ["Te", "4d", 0, 0.3559, 0.2015]], "relaxed_in": "LDA", "starting_structure": "a calculated one from the Materials Project"}, "notes_on_the_results": {"notes": ["This tool's values are printed only as calculated, and are too unsure to count as results. In LDA the gap is only 0.08 eV, which is under the limit that we set for relying on the response to a field.", "Electronic permittivity ε∞, with the ions held: 17.32 along a, 12.90 along b and 13.76 along c, with a mean of 14.66. Well below the gap and above the vibrations, the mean gives a refractive index of 3.829, and the birefringence is 0.570. In LDA, whose gaps are usually too narrow, the least direct gap is only 0.10 eV, so the index and the figures that follow from it may be too large. In our tests r²SCAN's ε∞ was 7% above measurement in GaAs, but 29% in Cu₂O, whose band edge has d states.", "Born charges in e, as means over directions: In +2.80, Te1 −1.75 (principal values −2.69, −2.27 and −0.30), Te2 −1.92 (principal values −2.63, −2.62 and −0.51). For a shift and a field along c they are +2.84, −2.27 and −1.70.", "Static permittivity, with the ions free and the cell held: 21.7 along a, 15.4 along b and 16.6 along c, with a mean of 17.9. Of the 3.23 that the ions add to the mean, 1.21 comes from the vibration at 139 cm⁻¹ (kinetic energy 52% In and 48% Te), 0.69 from that at 162 cm⁻¹ (52% In and 48% Te) and 0.46 from that at 178 cm⁻¹ (56% In and 44% Te). The lowest vibration that adds 0.1 or more is at 26 cm⁻¹ (89% Te and 11% In), and adds 0.24. The polar vibrations' mean frequency, weighted by what each adds and taken over inverse squares, is 81 cm⁻¹.", "Optical vibrations at Γ, without the longitudinal shift, in cm⁻¹: 26*, 47, 59*, 72*, 100*, 127*, 139*, 141, 162*, 163*, 178*, 182*. Those marked * are infrared-active. The lowest one's kinetic energy is 89% Te and 11% In, and the highest one's 60% In and 40% Te. With the field that a long polar wave brings, the highest frequency in any direction is 190 cm⁻¹."], "on_the_method": {"caveats": ["This tool's values are printed only as calculated, and are too unsure to count as results.", "In LDA, whose gaps are usually too narrow, the least direct gap is only 0.10 eV, so the index and the figures that follow from it may be too large."]}}, "run_times": {"this_calculation": ["Our DFT code, LDA DFPT Γ-point phonons, permittivity and Born charges with their ground state (5 atoms, 240 k-points, 4,800-point non-uniform k-mesh for the field's response in a reduced basis): 2.4 min on 32 vCPUs (AMD EPYC)."]}}